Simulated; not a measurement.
{"film": "amorphous InGaZnO₄ (cooled at 270 K/ps)", "defect": "one added H", "method": "Plane-wave PAW DFT in VASP 6.6.1, with the potentials In_d, Ga_d_GW, Zn, O and H, at 450 eV, in a periodic amorphous cell of about 72 metal atoms, made self-consistent at the one k-point (¼, ¼, ¼). Each run begins with a rough one in PBEsol, which in a charged cell gives a BRMIX warning, as it starts from neutral atoms. Every run is a single point at a structure that r²SCAN relaxed in our DFT code, in a cell that a learned potential had quenched. A defect's structure is a minimum from a search about one site. It needn't be the lowest there, nor its charge the stable one. The cell has one defect for about 100 O, and a uniform background cancels any charge. Its O are matched to the perfect film's by the least movement, which also names any vacant site, and a distance from the defect is from the nearest of that site and its H. r²SCAN and LAK are meta-GGAs, and HSE06 is a screened hybrid. A shift is a core electron's binding energy, as XPS sees it, less its element's mean in the perfect cell. An initial-state shift has no hole, and is that of the depth of r²SCAN's 1s level, for the metals too. A shift with the hole comes from the cost in total energy of taking an electron from one atom's O 1s, In 3d, Ga 2p or Zn 2p shell and out of the cell, while the valence electrons relax, without spin, and the atoms and the other core electrons are held. That cost less the 1s level's depth is set against its mean over eight O, or two atoms of that metal, drawn at random from the perfect cell, and the difference is added to the initial-state shift. A defect's cell is aligned with the perfect one on the levels of the half of the atoms that lie furthest from the defect. The atoms described are any hydroxyl's O, the nearest metal to any H on metal and, where electrons are trapped, the nearby metal or pair of metals whose spheres gain most s electrons in r²SCAN. Beside an H, those must also match the metals that hold the electrons in our DFT code. If that leaves no O or no metal, the most changed one is added, which is that within 4 Å whose 1s level the defect moves most, up or down. In, Ga and Zn count as bonded to O within 2.65, 2.35 and 2.5 Å, and to H within 2.45, 2.2 and 2.25, and H to O within 1.3.", "film's_making": "The film is modelled by 8 cubic, periodic and stoichiometric cells of 168 atoms, with no surface and no hydrogen of their own. A learned potential cooled each from a melt, at 270 K/ps from 1,900 to 700 K, at no pressure. r²SCAN relaxed the cells to zero pressure, though a cube keeps a shear stress of about 1 GPa, and aged them: it put a vacancy (neutral, and +2) or a proton at each O, or a hydride beside each metal atom, relaxed, undid that and relaxed again, and kept any form that was over 0.04 eV lower with no O–O or metal–metal bond. A wider search can still find lower ones. A sputtered or ALD film isn't made so, and its structure may differ.", "known_errors": "An initial-state shift can have the wrong sign beside a defect: in our first 450 or so defects, r²SCAN's hole added 0.4 to 1.0 eV at a hydroxyl, and took 0.3 to 1.0 eV from a metal with trapped electrons, 0.2 ± 0.1 from a hydride's metal and 0.1 ± 0.2 from an O beside a vacancy. Beside a charged defect that was alone, with no free carriers, the shifts would be roughly 0.2 eV higher for each positive charge and lower for each negative one, which can be 100% of them, and that isn't added. The few drawn atoms leave the zero of the shifts with a hole unsure by about 0.04 eV, or 8% of a shift of 0.5 eV. In five defects' cells, a cutoff of 600 eV or four k-points moved r²SCAN's shifts by at most 0.01 eV, or 2% of their mean size. Between gases, such shifts were within about 5% of those of PySCF with all electrons, though each metal had only two or three gases. No larger cell was tried, and no second code has repeated a film.", "lab_check": "Against hydroxyls' measured O 1s shifts in eight crystalline hydroxides and oxyhydroxides, r²SCAN's were 14% (0.16 eV) off on average, mostly too small, which passes our bar of 25%. LAK's and HSE06's were 12% off. In amorphous InGaZnO₄, ZnGa₂O₄ and ZnAl₂O₄, seven separations of O 1s from a metal's line, less the same in that metal's own oxide, were 92% (0.23 eV) off in r²SCAN, which misses that bar, though the sources themselves scatter by 0.1 to 0.3 eV. The shifts of metal–metal bonds in GaSe and InSe had the right sign and were 33% too small, but are too few for a test. No shift at a vacancy or a hydride was checked.", "series": "XPS shifts: added H atoms in amorphous InGaZnO₄ (cooled at 270 K/ps)", "cell": {"name": "cell 7, site 137", "atoms_with_no_defect": "In24 Ga24 Zn24 O96", "side_Å": 12.9, "film's_density_g/cm³": 5.75}, "charge": "−1", "hydrogen_is": "H on metal", "atoms_within_4_Å_of_the_defect_or_described_below,_by_their_numbers_in_this_cell,_xyz_in_Å": "H 168: 0.00 0.00 0.00; Ga 31: -1.22 -1.05 -0.79; Zn 65: 0.20 1.33 1.20; Zn 54: 1.60 -1.13 0.13; O 142: 0.15 -2.30 -0.64; O 137: 1.67 0.13 1.73; O 138: -2.25 -0.67 0.75; O 72: 0.42 2.41 -0.59; O 74: -1.02 0.07 -2.30; Ga 44: 0.05 1.59 -2.21; O 151: -1.65 2.16 1.39; O 117: 2.78 -0.59 -1.30; In 21: -1.82 -1.32 2.65; In 6: -3.27 1.12 0.56; O 155: 0.05 -2.19 2.88; Zn 59: -1.09 3.49 0.10; O 120: -2.74 -1.89 -1.61; O 153: 1.67 1.36 -3.04; O 102: -0.85 0.48 3.67; O 84: 1.06 2.87 2.28; O 107: 2.56 -2.67 1.06; In 18: 1.11 -0.54 3.66; O 141: 3.37 2.07 0.21; Zn 53: 1.74 3.55 0.43", "about_this_form": ["This form came from a search for H on metal, which usually isn't the lowest at this charge: in r²SCAN a hydroxyl beside a metal–metal bond is often lower."], "atoms": [{"line": "O 1s of atom 138", "is": "the most changed O within 4 Å", "neighbours_(and_how_many_O_each_metal_has)": "Ga at 1.89 Å (4 O), In at 2.06 Å (5 O), In at 2.07 Å (5 O)", "from_the_defect_Å": 2.47, "in_the_perfect_film": "Ga at 1.86 Å (4 O), In at 2.12 Å (5 O), In at 2.15 Å (5 O), Zn at 2.42 Å (6 O)", "moved_from_there_Å": 0.72, "initial-state_shift_in_r²SCAN_eV": -0.14, "of_which_the_change_from_the_perfect_film_eV": -0.77, "shift_with_the_hole_eV": {"r²SCAN": -0.14, "LAK": -0.12, "HSE06": -0.12}}, {"line": "Ga 2p of atom 31", "is": "the nearest metal to an H on metal", "neighbours": "O at 1.86, 1.89, 1.89 and 1.92 Å; H at 1.80 Å; nearest metal Zn at 2.97 Å", "from_the_defect_Å": 1.8, "in_the_perfect_film": "O at 1.81, 1.83, 1.84 and 1.86 Å; nearest metal Zn at 3.06 Å", "moved_from_there_Å": 0.17, "initial-state_shift_in_r²SCAN_eV": -0.17, "of_which_the_change_from_the_perfect_film_eV": -0.26, "shift_with_the_hole_eV": {"r²SCAN": -0.29, "LAK": -0.3, "HSE06": -0.33}}], "other_atoms_within_4_Å": {"columns": "the atom (and its neighbours), its distance from the defect in Å, its initial-state shift in r²SCAN, and the change in that from the perfect film, in eV", "rows": ["Zn 65 (4 O and 1 H, was 6 O) 1.80 0.06 0.24", "Zn 54 (4 O and 1 H, was 4 O) 1.97 -0.26 0.01", "O 142 (Ga2Zn) 2.39 -0.16 -0.34", "O 137 (In2Zn2) 2.40 -0.07 -0.19", "O 72 (GaZn3) 2.51 -0.22 -0.16", "O 74 (Ga2Zn) 2.52 -0.03 -0.28", "Ga 44 (4 O) 2.72 0.03 0.01", "O 151 (InZn3) 3.05 0.07 0.12", "O 117 (GaZn2) 3.12 -0.53 -0.04", "In 21 (5 O) 3.48 -0.23 -0.29", "In 6 (5 O) 3.50 -0.27 -0.31", "O 155 (In3Zn) 3.62 0.28 0.34", "Zn 59 (4 O) 3.66 -0.04 0.03", "O 120 (Ga2Zn) 3.70 -0.04 -0.31", "O 153 (Ga2Zn) 3.73 -0.41 -0.10", "O 102 (In3Zn, was In3Zn2) 3.80 -0.25 0.02", "O 84 (InZn3) 3.82 -0.37 -0.08", "O 107 (InGaZn2) 3.85 0.20 0.16", "In 18 (6 O) 3.87 -0.19 -0.10", "O 141 (InGa2Zn) 3.96 0.12 -0.24", "Zn 53 (5 O) 3.98 0.01 -0.02"]}, "initial-state_shifts_in_r²SCAN_of_the_cell's_96_O": {"mean_change_from_the_perfect_film_of_the_14_within_4_Å_eV": -0.13, "greatest_eV": {"here": 0.73, "at_the_same_sites_in_the_perfect_film": 0.7}, "number_over_+0.8_eV": {"here": 0, "at_the_same_sites_in_the_perfect_film": 0}}, "rough_addition_to_the_shifts_beside_the_defect_if_it_were_alone,_with_no_background_or_free_carriers,_as_a_point_charge_in_the_film's_calculated_static_permittivity_eV": -0.21, "mean_seconds_for_one_hole_on_16_vCPUs,_with_the_last_two_starting_from_r²SCAN's_orbitals": {"the start in PBEsol": 216, "r²SCAN": 371, "LAK": 412, "HSE06": 2332}, "run_times": ["r²SCAN ground state, with core levels and field gradients, in VASP, 2 runs (168 to 169 atoms): 680 to 756 s each on 16 vCPUs (AMD EPYC, Intel Xeon).", "single points with a core hole in r²SCAN, then LAK, then HSE06, in VASP, 2 runs (169 atoms): 3,274 to 3,390 s each on 16 vCPUs (Intel Xeon).", "LAK ground state, with core levels and field gradients, in VASP (169 atoms): 1,007 s on 16 vCPUs (AMD EPYC).", "HSE06 ground state, with core levels and field gradients, in VASP (169 atoms): 4,215 s on 16 vCPUs (AMD EPYC)."]}